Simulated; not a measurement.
{"formula": "CsSrGaSe3", "space_group": "Cmcm", "property": "band gap", "method": {"name": "HSE06, without phonons or spin–orbit coupling, but for the values that name the coupling", "program": "dft", "known_error": "In our tests on 150 semiconductors to which it gave 1 to 4 eV, HSE06 missed the measured gap by 0.3 eV on average, and was up to about 1 eV too narrow in ionic ones."}, "values": {"band_gap_eV": 2.13, "gap_type": "direct", "valence_top_at": "Γ", "conduction_bottom_at": "Γ", "least_direct_gap_eV": 2.13, "band_gap_with_spin_orbit_eV": 2.1}, "structure": {"cell": {"a": 4.232, "b": 15.849, "c": 11.868}, "sites": [["Cs", "4c", 0, 0.2661, 0.25], ["Sr", "4a", 0, 0, 0], ["Ga", "4c", 0, 0.551, 0.25], ["Se", "4c", 0, 0.9542, 0.25], ["Se", "8f", 0, 0.3725, 0.5798]], "relaxed_in": "r²SCAN+rVV10", "starting_structure": "a calculated one from the Open Quantum Materials Database"}, "ground_state": {"method": "r²SCAN+rVV10", "program": "dft", "energy_above_hull_meV_per_atom": 71, "band_gap_eV": 1.55, "magnetic_order": "none"}, "notes_on_the_results": {"notes": ["The gap with spin–orbit coupling is HSE06's, less the 0.03 eV that the coupling takes from the gap in r²SCAN on this structure."]}, "run_times": {"this_property": ["HSE06 single point with band energies (12 atoms, 24 k-points, bands at 2 k-points): 30 s on 16 vCPUs (AMD EPYC).", "r²SCAN single point, 2 runs (12 atoms): 17 s (24 k-points) and 30 s (120 k-points) on 4 vCPUs (Intel Xeon).", "r²SCAN single point with band energies (12 atoms, 24 k-points, bands at 49 k-points): 15 s on 16 vCPUs (Intel Xeon).", "r²SCAN single point with band energies (12 atoms, 24 k-points, bands at 4 k-points): 18 s on 4 vCPUs (Intel Xeon).", "r²SCAN+SOC single point with band energies (12 atoms, 24 k-points, with a search for the band edges over many further k-points): 17 s on 16 vCPUs (Intel Xeon).", "Together these used 21 vCPU-minutes.", "Of these, the runs added for a study of the band edges with spin–orbit coupling (methods run: r²SCAN, r²SCAN+SOC) used 13 vCPU-minutes.", "A calculation may also rest on runs that weren't added for it."]}}